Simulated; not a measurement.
{"formula": "Zr4Ru3Zn", "space_group": "Pmmm", "property": "optical response and colour of a metal", "method": {"name": "r²SCAN", "program": "dft", "known_error": "In our tests on 21 metals, its reflectance near 633 nm missed the measured one by 4 percentage points in the median, but by 19 to 28 in copper, TiN and AuAl₂, and in an earlier test by 38 in VN."}, "notes": ["The spectrum is that of independent particles, without local fields or spin–orbit coupling. The free electrons' damping isn't calculated, but taken as 0.1 eV. The transitions between bands are smeared by 0.1 eV, and their lifetimes, which would smooth peaks and dips, are left out.", "A reflectance is a flat surface's at normal incidence, and the colour is that of its mirror reflection in daylight. They and ε are means over polarisations. The film is free-standing and has that mean ε, and the sunlight is AM1.5G. The sphere is far smaller than the wavelength, and a value for a range is a mean over photon energy. The dip is the lowest clear local minimum from 390 to 750 nm, and its place is only rough.", "The lowest plasmon is taken as the first energy at which ε₁ rises through zero with an ε₂ under 2, or under 5 if that zero is sharp. The strongest peak of energy loss can lie far higher. Over 8 eV ε₁ often grazes zero, so the plasmon can be many eV wide, and another zero could have counted. Its energy hasn't been tested against measurement."], "values": {"unscreened_plasma_energy_of_free_electrons_eV": 3.9, "least_unscreened_plasma_energy_over_polarisations_eV": 3.17, "polarisation_of_plasmon_and_onset": "along a", "lowest_plasmon_eV": 12.94, "interband_onset_eV": null, "reflectance_percent": {"450 nm": 49, "550 nm": 53, "633 nm": 58, "650 nm": 59}, "permittivity_at_633_nm": {"ε1": -0.26, "ε2": 26}, "dip_in_reflectance": {"wavelength_nm": 430, "reflectance_percent": 48}, "interband_ε2": {"0.5 eV": 24, "0.75 eV": 30, "1 eV": 32, "1.25 eV": 37, "1.5 eV": 37, "2 eV": 25, "3 eV": 18, "5 eV": 12}, "plasmonic_quality_−ε1/ε2_at_633_nm": 0.01, "colour_CIELAB": {"L*": 78, "a*": 2, "b*": 5, "C*": 5}, "sunlight_absorbed_by_an_opaque_piece_percent": 43, "daylight_through_a_10_nm_film_percent": 21, "width_of_hyperbolic_range_eV": 0.0, "absorption_of_a_small_sphere_in_water_um2_per_um3": {"400 to 700 nm": 12, "700 to 1350 nm": 3.4}, "mean_interband_ε2_from_800_to_2500_nm": 33}, "structure": {"cell": {"a": 3.27, "b": 4.63, "c": 9.288}, "sites": [["Zr", "1a", 0, 0, 0], ["Zr", "1c", 0, 0, 0.5], ["Zr", "2r", 0, 0.5, 0.2459], ["Ru", "1f", 0.5, 0.5, 0], ["Ru", "2s", 0.5, 0, 0.2492], ["Zn", "1h", 0.5, 0.5, 0.5]], "relaxed_in": "r²SCAN", "starting_structure": "a calculated one from the Alexandria database"}, "ground_state": {"method": "r²SCAN", "program": "dft", "energy_above_hull_meV_per_atom": 24, "magnetic_order": "none"}, "notes_on_the_results": {"notes": ["The free electrons' plasma energy is 3.90 eV (4.4 along a, 4.0 along b and 3.2 along c). The plasmon is given for light polarised along a, where the crystal conducts best. That polarisation's ε₁ first rises through zero at 0.71 eV, but with an ε₂ of 34 that is too damped to count as a plasmon. The lowest zero that is sharp, or has little loss, is the plasmon at 12.94 eV.", "Up to 8 eV, the mean ε₂ of the transitions between bands has a local peak of 39 at 1.4 eV. For light polarised along a, the ε₂ of the transitions between bands is already over 1 at 0.3 eV, the lowest energy that is looked at, so no onset is given. A clear window, in which it stays under 1 just above the plasmon, is looked for only where the plasmon lies under 5 eV.", "At 633 nm, by axis, ε is 2.8 + 25i along a, 0.74 + 24i along b and −4.3 + 28i along c. Depending on the polarisation, it reflects 56% along a, 56% along b and 62% along c, a contrast of 6 points.", "The absorption of a small sphere of it in water has no strong, clear peak between 0.5 and 5 eV, but rises to 43 μm² per μm³ by 5 eV. The sphere's plasmon needs ε₁ near −3.5 and a small ε₂.", "From 1.68 eV to 2.54 eV, ε₁ is negative for one polarisation and positive for another, and that is the widest of several such stretches. But to count as hyperbolic it has to be larger in size than ε₂ in both, and no such range is 0.05 eV wide. Within that stretch it comes nearest at 1.84 eV, where ε is 3.5 + 28i along a, −0.52 + 27i along b and −4.2 + 34i along c."]}, "run_times": {"this_property": ["r²SCAN single point with independent-particle optics (8 atoms, 420 k-points, 210-point k-mesh for the optics, 133 bands, k·p interpolation between the k-points): 1.9 min on 4 vCPUs (AMD EPYC)."]}}